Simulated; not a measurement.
{"formula": "Cs2ReI4Cl2", "space_group": "C2/m", "property": "magnetic ground state among collinear orders", "method": {"name": "r²SCAN+rVV10", "program": "dft", "known_error": "On insulators without a U in our tests, it told rightly whether a magnet has a net moment or is an antiferromagnet in 124 of 135, missed measured ordered moments by 0.4 μB on average, and gave an order to 9 of 22 that really have none. Its competing phases and elements may have used any of our builds. Put on one zero, their energies agreed within 0.13 meV per atom in nine of ten, but about one magnetic run in fifty ended in another state."}, "notes": ["The moments are spins alone, and a site's is that within a sphere whose radius is about 0.4 of its atom's shortest bond. That holds only a third to three quarters of a 4d or 5d ion's spin.", "The values with spin–orbit coupling rest on a further run, with no atom moved and the spins started along c. All the others leave it out.", "Without a U, the gap in r²SCAN+rVV10 of a compound with moments on an open d shell can be several times too narrow.", "With spin–orbit coupling a gap in r²SCAN+rVV10 is usually too narrow, so it needn't be nearer the real one than the gap without.", "The magnetic orders were compared without spin–orbit coupling, which is strong on Re, and can change which is lowest."], "caution": "Some of these results are doubtful; see the notes after them.", "values": {"magnetic_order": "antiferromagnetic", "kind_of_order_is_decided_in_this_method": true, "net_moment_μB_per_formula_unit": 0.0, "site_moments_μB": {"Re": [1.82, -1.82], "Cl": [0.07, -0.07]}, "with_spin_orbit": {"sizes_of_spin_moments_μB": {"Re": 1.77}}, "without_it_on_the_same_k_points": {"sizes_of_spin_moments_μB": {"Re": 1.82}}, "list_of_orders": [{"order": "the ground state's order (spins opposed in half of the Re–Re pairs at 7.79 Å and half at 7.81 Å)", "energy_meV_per_magnetic_atom": -11.8}, {"order": "spins opposed in all of the Re–Re pairs at 7.79 Å and none at 7.81 Å", "energy_meV_per_magnetic_atom": -7.7}, {"order": "spins opposed in none of the Re–Re pairs at 7.79 Å and all at 7.81 Å", "energy_meV_per_magnetic_atom": -7.0}, {"order": "spins opposed in all of the Re–Re pairs at 7.79 Å and all at 7.81 Å", "energy_meV_per_magnetic_atom": -6.5}, {"order": "parallel spins", "energy_meV_per_magnetic_atom": 0}]}, "structure": {"cell": {"a": 10.78, "b": 11.277, "c": 7.792, "beta": 133.85}, "sites": [["Cs", "4h", 0, 0.2287, 0.5], ["Re", "2a", 0, 0, 0], ["I", "4g", 0, 0.2432, 0], ["I", "4i", 0.2686, 0, 0.4857], ["Cl", "4i", 0.1983, 0, 0.9596]], "relaxed_in": "r²SCAN+rVV10", "starting_structure": "a calculated one from the Alexandria database"}, "ground_state": {"method": "r²SCAN+rVV10", "program": "dft", "energy_above_hull_meV_per_atom": 22}, "notes_on_the_results": {"notes": ["By their coarse meshes of k-points, the list's energies can be several meV off.", "Spins are opposed in half of the Re–Re pairs at 7.79 Å and in all at 7.96 Å. The spins form alternating (010) layers, 5.6 Å apart. With its spins parallel, the net moment is 3.00 μB per formula unit, which counts the spin outside the spheres too.", "This is the lowest state found from ten collinear starts. The list's distances and energies, per Re, are from rougher runs with fewer k-points, on the structure relaxed from parallel spins. With the two compared states relaxed and with the full k-points, this state lies 16.0 meV per Re below parallel spins. The list leaves out the state without moments, which lies at +1374."]}}